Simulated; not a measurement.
{"formula": "Hf2Ti4In2C", "space_group": "Immm", "property": "plasma frequency and Fermi velocity", "method": {"name": "r²SCAN", "program": "The DFT code and BoltzTraP2 26.3.1", "known_error": "In our tests on 28 metals, its plasma frequencies missed the measured ones by 13% in the median and were mostly too high, most of all in the magnets Fe and FeSn, at 1.7 and 2.6 times the measured."}, "notes": ["BoltzTraP2 interpolated the bands from 216 irreducible k-points. The sums over the Fermi surface are at 300 K, without spin–orbit coupling. The plasma frequency is Drude's, unscreened. All electrons are taken to have one mean free path λ, which isn't calculated. Correlations that make electrons heavier are left out.", "These are the figures of the magnetic order that is given, and can change much with that order."], "caution": "The crystal's structure or ground state is in some doubt; see the notes after the results.", "structure": {"cell": {"a": 6.238, "b": 6.254, "c": 8.153}, "sites": [["Hf", "4i", 0, 0, 0.2773], ["Ti", "8n", 0.2242, 0.2521, 0], ["In", "4j", 0.5, 0, 0.2366], ["C", "2a", 0, 0, 0]], "relaxed_in": "r²SCAN", "starting_structure": "a calculated one from the Alexandria database"}, "values": {"plasma_frequency_eV": 2.08, "rms_fermi_velocity_1e5_m_per_s": 2.21, "resistivity_times_mean_free_path_1e-16_ohm_m2": 26.0, "lowest_plasma_frequency_eV": 1.42, "highest_plasma_frequency_eV": 2.78, "resistivity_times_mean_free_path_along_best_axis_1e-16_ohm_m2": 14.5, "resistivity_times_mean_free_path_along_worst_axis_1e-16_ohm_m2": 57.8}, "ground_state": {"method": "r²SCAN", "program": "dft", "energy_above_hull_meV_per_atom": 62, "magnetic_order": "antiferromagnetic"}, "notes_on_the_results": {"notes": ["The plasma frequency is 2.78 eV along a, 1.81 along b and 1.42 along c, with a root mean square of 2.08. On their own k-mesh, these sums have 0.60 states per eV and atom at the Fermi level.", "The resistivity times λ is 14.5 × 10⁻¹⁶ Ω m² along a, 34.4 along b and 57.8 along c, with a harmonic mean of 26.0.", "The remaining notes are on the crystal's structure and ground state.", "The crystal's relaxation began in space group I4/mmm with 9 atoms in the primitive cell, and didn't keep that symmetry.", "DFT often gives a metal weak moments that the real one lacks, so this one's may not be real."]}, "run_times": {"this_property": ["r²SCAN single point with band energies, 3 runs (9 atoms, 8×8×8 k-mesh, spin-polarised): from 28 s (bands at 95 k-points) to 39 s (bands at 216 k-points) on 16 vCPUs (AMD EPYC), summing to 1.7 min.", "BoltzTraP2, band interpolation and Boltzmann transport, 2 runs (9 atoms, 12 bands): 5 s (95 irreducible k-points) and 6 s (216 irreducible k-points) on 4 vCPUs (AMD EPYC).", "Together these used 28 vCPU-minutes."]}}